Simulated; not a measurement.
{"formula": "Y5Ru2Rh", "space_group": "I4/mcm", "property": "electric field gradients and quadrupole couplings", "method": {"name": "r²SCAN", "program": "dft", "known_error": "In our tests on 74 crystals, 83 quadrupole couplings of various elements lay typically 10% from the measured ones, and within 25% four times in five, though small ones can be far off."}, "notes": ["The gradients are for atoms at rest. Vzz is the tensor's principal value of largest size. A coupling is the size of eQVzz/h, for the isotope's tabulated quadrupole moment Q (Stone, IAEA, INDC(NDS)-0833, 2021). A site's number counts its element's sites in the structure's order."], "caution": "Some of these results are doubtful; see the notes after them.", "structure": {"cell": {"a": 7.282, "c": 14.311}, "sites": [["Y", "4c", 0, 0, 0], ["Y", "16l", 0.1775, 0.6775, 0.1425], ["Ru", "8h", 0.3799, 0.8799, 0], ["Rh", "4a", 0, 0, 0.25]], "relaxed_in": "r²SCAN", "starting_structure": "a calculated one from the Alexandria database"}, "values": {"sites": {"Y1": {"Vzz_1e21_V_per_m2": 6.93, "asymmetry": 0.0}, "Y2": {"Vzz_1e21_V_per_m2": 2.18, "asymmetry": 0.61}, "Ru": {"Vzz_1e21_V_per_m2": 0.78, "asymmetry": 0.01, "Vzz_axis": "at right angles to c (towards a neighbouring Ru)", "isotope": "101Ru", "quadrupole_coupling_size_MHz": 8.62, "highest_NQR_line_MHz": 2.59}, "Rh": {"Vzz_1e21_V_per_m2": -5.78, "asymmetry": 0.0}}}, "ground_state": {"method": "r²SCAN", "program": "dft", "energy_above_hull_meV_per_atom": 42, "magnetic_order": "none"}, "notes_on_the_results": {"notes": ["At Ru, a coarser mesh of k-points changes the gradient by 16%.", "Among the atoms of Ru, Vzz lies along 2 different directions.", "By Löwdin's projections, Ru's d orbitals hold 7.61 electrons, and dxy + dx²−y² − (dxz + dyz)/2 − dz² is +0.14, with z along the axis of Vzz. These counts move charge from anions to cations, so they compare only between sites with like neighbours, and to about 0.03 electron. A positive imbalance makes Vzz more positive, but uneven p orbitals, which aren't counted, often outweigh it.", "At Y1, Y2 and Rh, a coarser mesh of k-points may change the gradient by up to a quarter, or by 0.04 × 10²¹ V/m² where it is small."]}, "run_times": {"this_property": ["r²SCAN single point with electric field gradients (16 atoms, 600 k-points): 15 s on 16 vCPUs (AMD EPYC).", "r²SCAN single point with electric field gradients (16 atoms, 245 k-points): 25 s on 4 vCPUs (AMD EPYC).", "r²SCAN single point (16 atoms, 245 k-points): 42 s on 4 vCPUs (AMD EPYC).", "Together these used 8.5 vCPU-minutes."]}}